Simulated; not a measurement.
{"formula": "Hg2TlF", "space_group": "Pmmn", "property": "spin–orbit splittings at the band edges", "method": {"name": "r²SCAN with spin–orbit coupling", "program": "dft", "known_error": "In our tests on 11 semiconductors with no atom heavier than tellurium, r²SCAN's split-off energies were typically 5% under the measured ones (in Carrier and Wei, arXiv:cond-mat/0403409), while its gaps are usually too narrow, and its spin splittings have had only one test against measurement (Sakano et al., arXiv:1205.3005)."}, "notes": ["The bands, and so the gap, were made self-consistent with spin–orbit coupling, with no atom moved.", "The crystal has an inversion, which with time reversal keeps every level twofold, so no band's spins are split.", "Coordinates of k are in the reciprocal axes of the conventional cell."], "caution": "Some of these results are doubtful; see the notes after them.", "values": {"r²SCAN_gap_without_the_coupling_eV": 0.3, "r²SCAN_gap_with_the_coupling_eV": 0.21, "valence_top_at": "near k = (0.22, 0.12, 0)", "conduction_bottom_at": "near k = (0.43, 0, 0.5)", "valence_spin_splitting_meV": 0, "valence_spin_splitting_coefficient_α_eV_Å": 0, "conduction_spin_splitting_meV": 0, "conduction_spin_splitting_coefficient_α_eV_Å": 0}, "structure": {"origin_choice": 2, "cell": {"a": 3.518, "b": 3.647, "c": 15.439}, "sites": [["Hg", "2a", 0.25, 0.25, 0.0684], ["Hg", "2a", 0.25, 0.25, 0.798], ["Tl", "2b", 0.25, 0.75, 0.6049], ["F", "2b", 0.25, 0.75, 0.4457]], "relaxed_in": "r²SCAN+rVV10", "starting_structure": "a calculated one from the Alexandria database"}, "ground_state": {"method": "r²SCAN+rVV10", "program": "dft", "energy_above_hull_meV_per_atom": 54, "magnetic_order": "none"}, "notes_on_the_results": {"notes": ["In so narrow a gap the coupling may have inverted the bands, which this calculation doesn't check.", "Without the coupling, neither edge is a threefold level that lies clear of the other bands, so no split-off energy is given.", "The remaining notes are on the crystal's structure and ground state.", "The crystal's strongest bonds, judged by their lengths, formed layers before its relaxation, and now form a three-dimensional network.", "In r²SCAN+rVV10, a gap as narrow as this crystal's is often half the real one, or less."]}, "run_times": {"this_property": ["r²SCAN single point, 2 runs (8 atoms): 12 s (192 k-points) and 21 s (50 k-points) on 4 vCPUs (Intel Xeon).", "r²SCAN single point with band energies (8 atoms, 140 k-points, bands at 139 k-points): 5 s on 16 vCPUs (Intel Xeon).", "r²SCAN single point with band energies, 2 runs (8 atoms, 140 k-points): 13 s (bands at 41 k-points) and 23 s (bands at 30 k-points) on 4 vCPUs (Intel Xeon).", "r²SCAN+SOC single point with band energies (8 atoms, 72 k-points, with a search for the band edges over many further k-points): 26 s on 16 vCPUs (Intel Xeon).", "Together these used 13 vCPU-minutes."]}}